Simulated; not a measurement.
{"formula": "Cs2RbTiF6", "space_group": "P-1", "property": "a calculation that gave no result", "of": {"calculation": "magnetocrystalline anisotropy", "settings": {"functional": "r2SCAN", "self-consistent": false}}, "method": {"name": "magnetocrystalline anisotropy, for the crystal as relaxed in r²SCAN+U (U = 1.4 eV on Ti)", "program": "dft"}, "notes": ["The remaining notes are on the crystal's structure and ground state.", "In our tests on five chlorides and bromides, the gap in r²SCAN with a U was up to 1.5 eV too narrow. We have tested no fluoride, whose gap may be several eV too narrow.", "r²SCAN+U can choose the wrong magnetic order, or give one to a crystal that really has none.", "A U can give moments to a compound with one d electron that really has none, as it does the metal SrVO₃, and VO₂, whose ions really pair.", "With a U, an order of the d orbitals can distort a crystal far more than it really does."], "caution": "The crystal's structure or ground state is in some doubt; see the notes after the results.", "structure": {"cell": {"a": 6.514, "b": 6.561, "c": 6.57, "alpha": 91.19, "beta": 119.48, "gamma": 119.02}, "sites": [["Cs", "2i", 0.499, 0.7471, 0.2503], ["Rb", "1a", 0, 0, 0], ["Ti", "1g", 0, 0.5, 0.5], ["F", "2i", 0.0083, 0.2976, 0.7261], ["F", "2i", 0.0503, 0.7414, 0.7269], ["F", "2i", 0.428, 0.6923, 0.6877]], "relaxed_in": "r²SCAN+U (U = 1.4 eV on Ti)", "starting_structure": "a calculated one from the Open Quantum Materials Database"}, "ground_state": {"method": "r²SCAN+U", "program": "dft", "energy_above_hull_meV_per_atom": 0, "magnetic_order": "ferromagnetic", "kind_of_order_is_decided_in_this_method": false}, "notes_on_the_results": {"notes": ["The anisotropy is not settled, since second variation couldn't be solved, and self-consistent runs alone aren't made for an order of so low a symmetry. The finest k-mesh has 64 points, with a smearing of 0.05 eV.", "The remaining notes are on the crystal's structure and ground state.", "The crystal's relaxation began in space group I4/m with 10 atoms in the primitive cell, and didn't keep that symmetry.", "The magnetic order is undecided, since the lowest states are too close to rank with confidence."]}, "run_times": {"this_calculation": ["r²SCAN single point with force-theorem magnetic anisotropy, stopped by an error (10 atoms, 60 k-points, spin-polarised): 34 s on 16 vCPUs (Intel Xeon).", "r²SCAN single point, 2 runs (10 atoms, spin-polarised): 56 s (60 k-points) and 62 s (4×4×4 k-mesh) on 4 vCPUs (Intel Xeon).", "pymatgen, Ewald sums of magnetic dipoles: 1 s on 4 vCPUs (Intel Xeon).", "Together these used 17 vCPU-minutes."]}}